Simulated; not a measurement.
{"formula": "CsScSe4", "space_group": "P4/nbm", "property": "relaxed structure and formation energy", "method": {"name": "r²SCAN+rVV10", "program": "dft"}, "notes": ["A learned potential took the relaxation's first steps, and DFT finished it. No distortion of lower symmetry was looked for, except any that an order of spins or orbitals brings, so the crystal may be unstable against one.", "The hull is built from a list of measured and predicted phases of these elements, in the same method. Most of those were relaxed by a learned potential and then loosely by DFT, which in a few left the potential's cell as it was.", "In our tests the cohesive energies of 22 transition metals missed by 0.4 eV per atom on average, and a compound carries its elements' errors in proportion.", "The formation energy is relative to bcc Cs, hcp Sc (ferromagnetic in r²SCAN+rVV10, unlike the real metal; the moments lower that metal by about 40 meV per Sc atom) and trigonal Se.", "Our list of phases has no other structure of this formula, so none was compared."], "caution": "Some of these results are doubtful; see the notes after them.", "structure": {"origin_choice": 2, "cell": {"a": 6.09, "c": 8.794}, "sites": [["Cs", "2a", 0.25, 0.25, 0], ["Sc", "2b", 0.25, 0.25, 0.5], ["Se", "8m", 0.1105, 0.8895, 0.3177]], "relaxed_in": "r²SCAN+rVV10", "before_relaxation": {"source": "a guess, made by putting other elements into a structure that a learned potential had relaxed, and scaling its cell", "space_group": "P4/nbm", "origin_choice": 2, "cell": {"a": 6.216, "c": 8.726}, "sites": [["Cs", "2a", 0.25, 0.25, 0], ["Sc", "2b", 0.25, 0.25, 0.5], ["Se", "8m", 0.1092, 0.8908, 0.3114]]}}, "values": {"formation_energy_eV_per_atom": -1.246, "energy_above_hull_meV_per_atom": 34, "cohesive_energy_eV_per_atom": 3.88, "band_gap_eV": 0.47, "gap_is_direct": false, "least_direct_gap_eV": 0.97, "density_g_per_cm3": 5.03, "volume_Å3_per_atom": 27.18, "magnetic_order": "none", "dimensions_of_bonding": 3, "is_polar": false, "nearest_neighbours_Å": {"Se–Se": 2.4, "Sc–Se": 2.85, "Cs–Se": 3.65}, "neighbours": {"Cs": "8 Se at 3.65 Å", "Sc": "8 Se at 2.85 Å [ScSe₈ square antiprism]", "Se": "1 Se at 2.40 Å, 2 Sc at 2.85 Å and 2 Cs at 3.65 Å"}, "lowest_mixture_of_other_formulas": [{"formula": "CsSc3Se5", "space_group": "Pnma", "share_of_atoms": 0.5, "formation_energy_eV_per_atom": -1.97, "structure_is_by_analogy": true}, {"formula": "CsSe4", "space_group": "Pbcm", "share_of_atoms": 0.37, "formation_energy_eV_per_atom": -0.534, "structure_is_from": "the Materials Project"}, {"formula": "Cs2Se5", "space_group": "P2_12_12_1", "share_of_atoms": 0.13, "formation_energy_eV_per_atom": -0.75, "structure_is_from": "the Materials Project"}], "energy_above_that_mixture_meV_per_atom": 34}, "notes_on_the_results": {"notes": ["With a gap as narrow as this crystal's, r²SCAN+rVV10 can put the wrong valley lowest, as it does in Ge.", "Through its 8 Se, Sc shares edges with 4 Sc. That count leaves out Cs.", "No moments survive from a start with parallel spins.", "The band gap is indirect, from Γ to a point near k = (0.29, 0.29, 0). The least direct gap lies at Γ. Here k is in the reciprocal axes of the conventional cell.", "In r²SCAN+rVV10, a gap as narrow as this crystal's is often half the real one, or less."], "on_the_method": {"known_error": "On compounds with a large volume per atom in our tests, it missed measured formation enthalpies by 0.06 eV per atom and volumes by 1.7% on average. Its competing phases and elements may have used any of our builds. Put on one zero, their energies agreed within 0.13 meV per atom in nine of ten, but about one magnetic run in fifty ended in another state."}}, "run_times": {"relaxation_and_ground_state": ["The learned potential PET-MAD, first guess at the structure, which DFT may not use (12 atoms): 11 s on 4 vCPUs (AMD EPYC).", "r²SCAN+rVV10 single point, 3 runs (12 atoms): from 13 s (256 k-points) to 20 s (36 k-points, spin-polarised) on 4 vCPUs, summing to 50 s.", "r²SCAN+rVV10 relaxation (12 atoms, 64 k-points, 5 steps): 8 s on 16 vCPUs (Intel Xeon).", "r²SCAN+rVV10 single point with band energies (12 atoms, 64 k-points, bands at 64 k-points): 14 s on 16 vCPUs (Intel Xeon).", "r²SCAN+rVV10 single point with band energies (12 atoms, 64 k-points, bands at 20 k-points): 18 s on 4 vCPUs (Intel Xeon).", "Together these used 11 vCPU-minutes."]}}